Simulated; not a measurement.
{"step": "C6H6* → cyclo[CCHCHCHCHCH]* + H*", "abbreviations": {"C6H6": "benzene, C6H6"}, "face": "CsCl-type RuSi(110)", "about": "Part of a network of reactions for the thermal atomic layer deposition of RuSi on itself. The slab was cut from the crystal at rev-vdW-DF2's lattice (a = 2.931 Å), and is 6.3 Å thick, with its lowest 50% of atoms held and Ru and Si outermost. In rev-vdW-DF2 it had the lowest surface energy of 8 endings of 5 low-index faces that aren't polar, each in its smallest cell, at chemical potentials midway between those of the film's equilibria with its two neighbouring solids. In rev-vdW-DF2's tests of this slab with Cl, CO and an adatom, a finer k-mesh than the energies' moved an energy of adsorption by up to 0.03 eV (1.5%), a wider cell (where the site was the same) by 0.02 eV (1.1%), and more held layers by 0.04 eV (2.2%), where the percentages are of those energies' mean size. The film is taken to be this form of the crystal, though it may grow in another, or be amorphous.", "method": "Plane-wave PAW DFT in our DFT code. rev-vdW-DF2 made the structures and vibrations, from starts that learned potentials proposed, and r²SCAN+rVV10, optB88-vdW and RPBE are single points on those structures. optB88-vdW is close kin to rev-vdW-DF2, so their agreement shows little, and RPBE has no dispersion, so it binds large fragments too weakly. A star marks what is adsorbed. Each fragment is alone in its cell on a clean face, where a film that grows is crowded and rough. Energies are electronic, with no zero-point energy unless they say so. The slab is Ru32Si32, with its lowest 32 atoms held, in a cell of 0.97 nm² by 25 Å, with a dipole correction. Its k-mesh is 2×2 shifted for structures and 3×3 for energies, which are extrapolated from a Gaussian smearing of 0.2 eV. Each energy had a search for lower electronic states. rev-vdW-DF2's also tested for a magnet, and the other methods have spin only where it found one. Wavenumbers are with the slab held still, so by the reduced mass the stretch of a bond to one of its atoms is too low, by up to about half where that atom is much the lighter. Reactants and products are each at their lowest found, and apart, from runs that aren't among those timed here. Free molecules and solids were relaxed in rev-vdW-DF2 too, in cells and meshes of their own, and each method has one cutoff for them and the slab. Atoms count as bonded within 1.22 times the sum of their covalent radii plus 0.1 Å, and hollows of different stacking aren't told apart.", "search": "The learned potential PET-MAD began 18 scans and 40 guesses with the bonds half made, and refined the lowest, which it also tried at 24 other places. Another learned potential climbed from 32 copies of the lowest tops. DFT tried 3 of the lowest paths, and a lower one may exist. Moves between sites and conformers are taken to be faster than the step. One calculator jumped between all these structures, which is the likely cause of any warning on its trajectory's energy.", "known_errors": ["Against 15 barriers of small molecules on Ru, Rh, Ir and NiAl, derived from measurements (three are those of functionals that match molecular beams, one of them RPBE), the mean absolute error was 0.41 eV (46% of the mean size) in rev-vdW-DF2, 0.50 (55%) in r²SCAN+rVV10, 0.35 (39%) in optB88-vdW and 0.16 (18%) in RPBE. On average rev-vdW-DF2 put the 7 from the gas 0.56 eV (77%) too low, the 5 splittings on the surface 0.29 eV (31%) too low and the 3 recombinations 0.28 eV (22%) too high. In rev-vdW-DF2, 29 differences between them of over 0.2 eV (0.87 on average) were 58% off, and 86% had the right sign. So rev-vdW-DF2 missed our pass mark (0.2 eV and 25%, with differences under 50% off and 85% right in sign). RPBE met it. Trends between faces are barely tested. No measured case had a halogen, a precursor or a large ligand, or was on Mo or a silicide.", "A random 162 steps were searched again on PET-MAD alone, about three times as hard and from another seed. In rev-vdW-DF2 its top was over 0.1 eV lower (about 14% of a typical barrier) in 24, and that much higher in 11. Only 10 of the lower ones were converged saddles that lead to the products, and those were at most 0.5 eV lower.", "As a test of the program alone, VASP made r²SCAN+rVV10 single points on the same structures for 1099 steps of smaller fragments without spin. Its barriers differed from our DFT code's by a mean 0.004 eV (0.6% of their mean size), and by at most 0.03."], "outcome": "The top is a saddle that was converged on DFT's forces, with a negative curvature along its mode. DFT relaxations from its two sides gave the structures before and after it. Those could stop at 0.05 eV/Å, so either may be a shelf and no true minimum.", "top_above_the_reactants_eV": {"rev-vdW-DF2": 1.12, "r²SCAN+rVV10": 1.18, "optB88-vdW": 1.11, "RPBE": 0.89, "range": "0.29 eV, 27% of their mean size (0.07 eV without RPBE)"}, "top_above_the_free_molecule_eV": {"rev-vdW-DF2": 0.38, "r²SCAN+rVV10": 0.35, "optB88-vdW": 0.47, "RPBE": 1.57, "range": "1.22 eV, 176% of their mean size (0.12 eV without RPBE)", "signs": "agree"}, "reaction_energy_eV": {"rev-vdW-DF2": 0.36, "r²SCAN+rVV10": 0.3, "optB88-vdW": 0.34, "RPBE": 0.38, "range": "0.08 eV, 23% of their mean size (0.06 eV without RPBE)", "signs": "agree"}, "rates": {"about": "By transition-state theory, at kT/h over the highest in free energy of the top and the two sides, with no tunnelling, diffusion or count of equivalent paths. Where two fragments meet, a constant is per site, and is to be multiplied by both coverages. The adsorbate's atoms vibrate harmonically on a rigid slab, with imaginary modes and those under 50 cm⁻¹ raised to that, which understates the entropy of what is loosely bound.", "°C": [200, 300, 400], "forward": {"rev-vdW-DF2_zero_point_change_to_the_top_eV": -0.17, "rev-vdW-DF2_prefactor_over_the_top_at_300_°C_per_s": "3.3e+13", "log10_rate_constant_per_s": {"rev-vdW-DF2": [3.2, 5.1, 6.4], "r²SCAN+rVV10": [2.6, 4.6, 6.0], "optB88-vdW": [3.4, 5.2, 6.5], "RPBE": [5.8, 7.2, 8.2], "range": [3.2, 2.6, 2.2], "range_without_RPBE": [0.8, 0.6, 0.5]}}, "backward": {"rev-vdW-DF2_zero_point_change_to_the_top_eV": -0.01, "rev-vdW-DF2_prefactor_over_the_top_at_300_°C_per_s": "2.2e+13", "log10_rate_constant_per_s": {"rev-vdW-DF2": [5.3, 6.7, 7.7], "r²SCAN+rVV10": [4.1, 5.7, 6.9], "optB88-vdW": [5.3, 6.7, 7.7], "RPBE": [8.0, 9.0, 9.7], "range": [3.9, 3.3, 2.8], "range_without_RPBE": [1.2, 1.0, 0.8]}}, "from_the_gas": {"about": "Of an ideal gas that is trapped at every collision, and then either leaves or takes this step, on 15 sites a nm².", "collisions_per_site_and_s_at_10_Pa": [9100.0, 8300.0, 7700.0], "log10_chance_per_collision": {"rev-vdW-DF2": [-6.1, -5.5, -5.0], "r²SCAN+rVV10": [-5.8, -5.3, -4.8], "optB88-vdW": [-7.0, -6.2, -5.6], "RPBE": [-18.8, -15.9, -13.9], "range": [13.0, 10.6, 9.1], "range_without_RPBE": [1.2, 0.9, 0.8]}}}, "in_rev-vdW-DF2": {"apart": {"C6H6*": "C to 1 Ru (×4)", "cyclo[CCHCHCHCHCH]*": "C to 1 Si; C to 1 Ru (×2)", "H*": "H to 1 Ru"}, "along_the_path": {"before": {"eV_against_the_top_on_the_structures_mesh": -1.13, "parting_C5–H6_Å": 1.09, "bonded": "C to 1 Ru (×4)"}, "top": {"eV_against_the_top_on_the_structures_mesh": 0.0, "parting_C5–H6_Å": 1.76, "bonded": "C to 1 Ru (×2); H to 1 Ru"}, "after": {"eV_against_the_top_on_the_structures_mesh": -0.05, "parting_C5–H6_Å": 2.28, "bonded": "C to 1 Ru (×2); H to 1 Ru"}}, "at_the_top": {"bonds_to_the_slab_Å": {"C3–Ru(s)": [2.46], "C5–Ru(s)": [2.15], "H6–Ru(s)": [1.64]}, "own_bonds_Å": {"C1–C3": 1.41, "C3–C5": 1.43, "C5–C7": 1.42, "C7–C9": 1.39, "C1–C11": 1.39, "C9–C11": 1.4}, "bader_charge_e": -0.23, "bader_charges_e": {"C1": -0.01, "C3": -0.1, "C5": -0.2, "C7": -0.03, "C9": -0.01, "C11": -0.01}, "work_function_eV": {"clean": 5.14, "with_it": 4.33}, "d_band_centre_of_the_bonded_atoms_when_clean_eV": -1.33, "largest_move_of_a_slab_atom_Å": 0.28, "wavenumbers_cm-1": "544i 49 58 117 161 205 231 390 424 433 601 613 674 695 765 846 928 963 967 978 1032 1066 1150 1171 1255 1315 1399 1422 1519 1551 1882 3033 3066 3078 3083 3103", "structure_Å": "C1 0.00 0.00 3.21; H2 0.98 0.42 3.43; C3 -0.08 -1.07 2.29; H4 0.85 -1.60 2.06; C5 -1.35 -1.64 1.92; H6 -1.31 -3.38 1.64; C7 -2.47 -1.19 2.67; H8 -3.45 -1.64 2.49; C9 -2.36 -0.17 3.61; H10 -3.26 0.15 4.15; C11 -1.14 0.47 3.85; H12 -1.07 1.30 4.55; Ru(s) 0.05 -0.38 -0.07; Ru(s) -1.48 -2.79 0.12"}}, "notes": ["In RPBE the reactant lies above the free molecule at this structure, so that method's rates here mean little.", "No barrier was sought between the gas and its adsorbed state."], "run_times": ["a search for a fragment's poses with the learned potential PET-MAD (76 atoms): 425 s on 16 vCPUs (AMD EPYC).", "a search for a step's saddles with the learned potential PET-MAD (76 atoms): 989 s on 16 vCPUs (AMD EPYC).", "rev-vdW-DF2 search for a saddle and its ends in our DFT code, with the learned potential PET-MAD choosing the steps (76 atoms): 1,264 s on 16 vCPUs (AMD EPYC).", "rev-vdW-DF2 relaxation of a slab in our DFT code (64 atoms): 22 s on 16 vCPUs (AMD EPYC).", "rev-vdW-DF2 single point on a slab in our DFT code, with a search for lower electronic states, 3 runs (64 to 76 atoms): 13 to 244 s each on 16 vCPUs (AMD EPYC).", "r²SCAN+rVV10 single point on a slab in our DFT code, with a search for lower electronic states, 2 runs (64 to 76 atoms): 79 to 140 s each on 16 vCPUs (AMD EPYC).", "optB88-vdW single point on a slab in our DFT code, with a search for lower electronic states, 2 runs (64 to 76 atoms): 22 to 28 s each on 16 vCPUs (AMD EPYC).", "RPBE single point on a slab in our DFT code, with a search for lower electronic states, 2 runs (64 to 76 atoms): 19 to 24 s each on 16 vCPUs (AMD EPYC).", "searches for saddles and their ends with a learned potential, and not DFT (76 atoms): 28 s on one shared H100.", "rev-vdW-DF2 force constants of an adsorbate by finite differences in our DFT code, 2 runs (76 atoms): 300 to 377 s each on 16 vCPUs (AMD EPYC)."]}